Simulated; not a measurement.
{"material": "amorphous Sc₀.₆Nb₀.₄O₁.₃₈N₀.₃₅ on GaN", "family": "amorphous insulators on GaN and silicon carbide", "design": {"channel": "GaN", "host": "Sc", "guest": "Nb", "share": 0.4, "nitrogen": 0.2}, "what": "one periodic stack of amorphous Sc₀.₆Nb₀.₄O₁.₃₈N₀.₃₅ and GaN(0001), with two interfaces", "formula": "Ga120Nb16Sc24H18N136O61", "method": "Quenched from the melt with the learned potential PET-MAD, and partly relaxed in r²SCAN with the channel's inner planes held. The barriers use this stack's line-up, HSE06 edges for the channel, and dielectric-dependent PBE0 edges for the vibrating glass. The channel is two mirrored halves, whose backs are capped with hydrogen and face each other across a gap.", "check_against_measurements": {"summary": "Barriers for holes were compared with 18 photoemission values from three groups, mostly of simple oxides on GaN. A change of insulator within one group's values was 0.63 eV off, against 1.03 eV for predicting no change, but among the metal oxides alone it was hardly better than predicting no change. Barriers for electrons failed the same check (1.6 eV off, no better than no change), and oxynitrides, the interface's own dipole and the other properties are unchecked.", "properties": {"barrier for holes": {"bar": "missed, with an error in a change of 0.63 eV, where 0.5 was allowed and predicting no change gives 1.03", "least_change_taken_as_resolved": "0.65 eV"}}, "failed": {"barrier for electrons": "an error in a change of 1.63 eV, against a bar of 0.50 and 1.60 for predicting no change"}}, "known_limit": "Against 12 measured cases on GaN and SiC, ten of this method's conduction edges were within about 0.8 eV, as often high as low. MgO's was about 3 eV too low, and that of an oxide of Al and Ti 1.5 eV too high. So a change in the barrier for electrons between insulators was no better than predicting none.", "caveats": ["By our own rule, a cell is partly crystallised if its cations' strongest Bragg peak is over half a perfect crystal's. Glassy ones have 0.15 to 0.4 of it, and some lie between.", "The hybrid's gaps of these glasses can miss those of real films by about 2 eV either way. Silica's is 9.9 eV against a measured 8.9 (Afanas'ev and Stesmans, 2000), and MgO's barriers on GaN are 2.3 eV for holes and 0.1 for electrons, against a measured 1.2 and 2.8 (Supardan and colleagues, 2019)."], "quench_ps": 14.1, "partly_crystallised": false, "strongest_bragg_peak_of_the_cations": 0.364, "barriers_ev": {"electrons": 0.521, "holes": 0.434}, "r2scan_gap_at_one_k_point_ev": 2.282, "largest_force_left_ev_angstrom": 0.068, "structure_from_learned_potential": {"lattice_angstrom": [[9.567, 5.524, 0.0], [-9.567, 5.524, 0.0], [0.0, 0.0, 46.935]], "sites_fractional": [["Ga", 0.0009, 0.4995, 0.5985], ["Ga", 0.167, 0.8334, 0.5974], ["Ga", 0.9973, 0.9965, 0.5999], ["Ga", 0.1636, 0.3323, 0.5978], ["Ga", 0.3325, 0.6662, 0.5985], ["Ga", 0.3326, 0.1651, 0.5979], ["Ga", 0.4953, 0.4972, 0.5973], ["Ga", 0.665, 0.8322, 0.5986], ["Ga", 0.4995, 0.9972, 0.5953], ["Ga", 0.666, 0.3326, 0.5958], ["Ga", 0.8343, 0.6651, 0.5966], ["Ga", 0.8324, 0.1647, 0.5982], ["N", 0.1672, 0.6675, 0.5846], ["N", 0.3316, 0.9998, 0.5833], ["N", 0.1645, 0.1647, 0.5852], ["N", 0.3297, 0.4984, 0.584], ["N", 0.4988, 0.8295, 0.5832], ["N", 0.4973, 0.3316, 0.5841], ["N", 0.6657, 0.6634, 0.5845], ["N", 0.8332, 0.9982, 0.5844], ["N", 0.6671, 0.166, 0.5839], ["N", 0.8341, 0.4994, 0.584], ["N", 0.9999, 0.8328, 0.5843], ["N", 0.9984, 0.3312, 0.584], ["Ga", 0.167, 0.6668, 0.5428], ["Ga", 0.3326, 0.0, 0.5421], ["Ga", 0.166, 0.1662, 0.5431], ["Ga", 0.3325, 0.4998, 0.5425], ["Ga", 0.4998, 0.8321, 0.5422], ["Ga", 0.4991, 0.333, 0.5423], ["Ga", 0.6665, 0.6666, 0.5426], ["Ga", 0.8336, 0.9998, 0.543], ["Ga", 0.6674, 0.1665, 0.5422], ["Ga", 0.8342, 0.5003, 0.5423], ["Ga", 0.0003, 0.834, 0.5426], ["Ga", 0.9998, 0.3329, 0.5426], ["N", 0.0, 0.5, 0.5288], ["N", 0.1667, 0.8333, 0.5288], ["N", 0.0, 0.0, 0.5288], ["N", 0.1667, 0.3333, 0.5288], ["N", 0.3333, 0.6667, 0.5288], ["N", 0.3333, 0.1667, 0.5288], ["N", 0.5, 0.5, 0.5288], ["N", 0.6667, 0.8333, 0.5288], ["N", 0.5, 0.0, 0.5288], ["N", 0.6667, 0.3333, 0.5288], ["N", 0.8333, 0.6667, 0.5288], ["N", 0.8333, 0.1667, 0.5288], ["Ga", 0.0, 0.5, 0.4871], ["Ga", 0.1667, 0.8333, 0.4871], ["Ga", 0.0, 0.0, 0.4871], ["Ga", 0.1667, 0.3333, 0.4871], ["Ga", 0.3333, 0.6667, 0.4871], ["Ga", 0.3333, 0.1667, 0.4871], ["Ga", 0.5, 0.5, 0.4871], ["Ga", 0.6667, 0.8333, 0.4871], ["Ga", 0.5, 0.0, 0.4871], ["Ga", 0.6667, 0.3333, 0.4871], ["Ga", 0.8333, 0.6667, 0.4871], ["Ga", 0.8333, 0.1667, 0.4871], ["N", 0.1667, 0.6667, 0.4735], ["N", 0.3333, 1.0, 0.4735], ["N", 0.1667, 0.1667, 0.4735], ["N", 0.3333, 0.5, 0.4735], ["N", 0.5, 0.8333, 0.4735], ["N", 0.5, 0.3333, 0.4735], ["N", 0.6667, 0.6667, 0.4735], ["N", 0.8333, 1.0, 0.4735], ["N", 0.6667, 0.1667, 0.4735], ["N", 0.8333, 0.5, 0.4735], ["N", 0.0, 0.8333, 0.4735], ["N", 1.0, 0.3333, 0.4735], ["Ga", 0.1667, 0.6667, 0.4318], ["Ga", 0.3333, 1.0, 0.4318], ["Ga", 0.1667, 0.1667, 0.4318], ["Ga", 0.3333, 0.5, 0.4318], ["Ga", 0.5, 0.8333, 0.4318], ["Ga", 0.5, 0.3333, 0.4318], ["Ga", 0.6667, 0.6667, 0.4318], ["Ga", 0.8333, 1.0, 0.4318], ["Ga", 0.6667, 0.1667, 0.4318], ["Ga", 0.8333, 0.5, 0.4318], ["Ga", 0.0, 0.8333, 0.4318], ["Ga", 1.0, 0.3333, 0.4318], ["N", 0.0, 0.5, 0.4182], ["N", 0.1667, 0.8333, 0.4182], ["N", 0.0, 0.0, 0.4182], ["N", 0.1667, 0.3333, 0.4182], ["N", 0.3333, 0.6667, 0.4182], ["N", 0.3333, 0.1667, 0.4182], ["N", 0.5, 0.5, 0.4182], ["N", 0.6667, 0.8333, 0.4182], ["N", 0.5, 0.0, 0.4182], ["N", 0.6667, 0.3333, 0.4182], ["N", 0.8333, 0.6667, 0.4182], ["N", 0.8333, 0.1667, 0.4182], ["Ga", 0.0, 0.5, 0.3765], ["Ga", 0.1667, 0.8333, 0.3765], ["Ga", 0.0, 0.0, 0.3765], ["Ga", 0.1667, 0.3333, 0.3765], ["Ga", 0.3333, 0.6667, 0.3765], ["Ga", 0.3333, 0.1667, 0.3765], ["Ga", 0.5, 0.5, 0.3765], ["Ga", 0.6667, 0.8333, 0.3765], ["Ga", 0.5, 0.0, 0.3765], ["Ga", 0.6667, 0.3333, 0.3765], ["Ga", 0.8333, 0.6667, 0.3765], ["Ga", 0.8333, 0.1667, 0.3765], ["N", 0.1667, 0.6667, 0.3628], ["N", 0.3333, 1.0, 0.3628], ["N", 0.1667, 0.1667, 0.3628], ["N", 0.3333, 0.5, 0.3628], ["N", 0.5, 0.8333, 0.3628], ["N", 0.5, 0.3333, 0.3628], ["N", 0.6667, 0.6667, 0.3628], ["N", 0.8333, 1.0, 0.3628], ["N", 0.6667, 0.1667, 0.3628], ["N", 0.8333, 0.5, 0.3628], ["N", 0.0, 0.8333, 0.3628], ["N", 1.0, 0.3333, 0.3628], ["H", 0.3333, 1.0, 0.3411], ["H", 0.1667, 0.1667, 0.3411], ["H", 0.3333, 0.5, 0.3411], ["H", 0.5, 0.8333, 0.3411], ["H", 0.6667, 0.6667, 0.3411], ["H", 0.6667, 0.1667, 0.3411], ["H", 0.8333, 0.5, 0.3411], ["H", 0.0, 0.8333, 0.3411], ["H", 1.0, 0.3333, 0.3411], ["Ga", 0.999, 0.4947, 0.9991], ["Ga", 0.1657, 0.8333, 0.0079], ["Ga", 0.0036, 0.0062, 0.0007], ["Ga", 0.1669, 0.3357, 0.9986], ["Ga", 0.3364, 0.666, 0.0005], ["Ga", 0.3371, 0.1721, 0.9987], ["Ga", 0.4997, 0.5007, 0.9986], ["Ga", 0.668, 0.8345, 0.0015], ["Ga", 0.4974, 0.9996, 0.0006], ["Ga", 0.6661, 0.3339, 0.9993], ["Ga", 0.8345, 0.6627, 0.0011], ["Ga", 0.834, 0.1664, 0.9991], ["N", 0.1668, 0.6654, 0.0129], ["N", 0.3317, 0.0031, 0.014], ["N", 0.1713, 0.1707, 0.0132], ["N", 0.3343, 0.4997, 0.014], ["N", 0.5003, 0.8347, 0.0142], ["N", 0.501, 0.3353, 0.0133], ["N", 0.6673, 0.6649, 0.0133], ["N", 0.8351, 0.0009, 0.0143], ["N", 0.6645, 0.1664, 0.0128], ["N", 0.8346, 0.4976, 0.0139], ["N", 0.9989, 0.8344, 0.0144], ["N", 0.0013, 0.3329, 0.0141], ["Ga", 0.1664, 0.6639, 0.0559], ["Ga", 0.3352, 0.0028, 0.0562], ["Ga", 0.1679, 0.1681, 0.0549], ["Ga", 0.3335, 0.499, 0.0551], ["Ga", 0.5002, 0.8335, 0.0556], ["Ga", 0.5004, 0.3341, 0.0549], ["Ga", 0.6659, 0.6657, 0.0552], ["Ga", 0.8336, 0.0008, 0.0555], ["Ga", 0.6674, 0.1674, 0.0548], ["Ga", 0.8335, 0.4991, 0.0553], ["Ga", 0.9979, 0.8336, 0.0564], ["Ga", 0.0004, 0.3329, 0.0551], ["N", 0.0, 0.5, 0.069], ["N", 0.1667, 0.8333, 0.069], ["N", 0.0, 0.0, 0.069], ["N", 0.1667, 0.3333, 0.069], ["N", 0.3333, 0.6667, 0.069], ["N", 0.3333, 0.1667, 0.069], ["N", 0.5, 0.5, 0.069], ["N", 0.6667, 0.8333, 0.069], ["N", 0.5, 0.0, 0.069], ["N", 0.6667, 0.3333, 0.069], ["N", 0.8333, 0.6667, 0.069], ["N", 0.8333, 0.1667, 0.069], ["Ga", 0.0, 0.5, 0.1107], ["Ga", 0.1667, 0.8333, 0.1107], ["Ga", 0.0, 0.0, 0.1107], ["Ga", 0.1667, 0.3333, 0.1107], ["Ga", 0.3333, 0.6667, 0.1107], ["Ga", 0.3333, 0.1667, 0.1107], ["Ga", 0.5, 0.5, 0.1107], ["Ga", 0.6667, 0.8333, 0.1107], ["Ga", 0.5, 0.0, 0.1107], ["Ga", 0.6667, 0.3333, 0.1107], ["Ga", 0.8333, 0.6667, 0.1107], ["Ga", 0.8333, 0.1667, 0.1107], ["N", 0.1667, 0.6667, 0.1243], ["N", 0.3333, 1.0, 0.1243], ["N", 0.1667, 0.1667, 0.1243], ["N", 0.3333, 0.5, 0.1243], ["N", 0.5, 0.8333, 0.1243], ["N", 0.5, 0.3333, 0.1243], ["N", 0.6667, 0.6667, 0.1243], ["N", 0.8333, 1.0, 0.1243], ["N", 0.6667, 0.1667, 0.1243], ["N", 0.8333, 0.5, 0.1243], ["N", 0.0, 0.8333, 0.1243], ["N", 1.0, 0.3333, 0.1243], ["Ga", 0.1667, 0.6667, 0.166], ["Ga", 0.3333, 1.0, 0.166], ["Ga", 0.1667, 0.1667, 0.166], ["Ga", 0.3333, 0.5, 0.166], ["Ga", 0.5, 0.8333, 0.166], ["Ga", 0.5, 0.3333, 0.166], ["Ga", 0.6667, 0.6667, 0.166], ["Ga", 0.8333, 1.0, 0.166], ["Ga", 0.6667, 0.1667, 0.166], ["Ga", 0.8333, 0.5, 0.166], ["Ga", 0.0, 0.8333, 0.166], ["Ga", 1.0, 0.3333, 0.166], ["N", 0.0, 0.5, 0.1796], ["N", 0.1667, 0.8333, 0.1796], ["N", 0.0, 0.0, 0.1796], ["N", 0.1667, 0.3333, 0.1796], ["N", 0.3333, 0.6667, 0.1796], ["N", 0.3333, 0.1667, 0.1796], ["N", 0.5, 0.5, 0.1796], ["N", 0.6667, 0.8333, 0.1796], ["N", 0.5, 0.0, 0.1796], ["N", 0.6667, 0.3333, 0.1796], ["N", 0.8333, 0.6667, 0.1796], ["N", 0.8333, 0.1667, 0.1796], ["Ga", 0.0, 0.5, 0.2213], ["Ga", 0.1667, 0.8333, 0.2213], ["Ga", 0.0, 0.0, 0.2213], ["Ga", 0.1667, 0.3333, 0.2213], ["Ga", 0.3333, 0.6667, 0.2213], ["Ga", 0.3333, 0.1667, 0.2213], ["Ga", 0.5, 0.5, 0.2213], ["Ga", 0.6667, 0.8333, 0.2213], ["Ga", 0.5, 0.0, 0.2213], ["Ga", 0.6667, 0.3333, 0.2213], ["Ga", 0.8333, 0.6667, 0.2213], ["Ga", 0.8333, 0.1667, 0.2213], ["N", 0.1667, 0.6667, 0.235], ["N", 0.3333, 1.0, 0.235], ["N", 0.1667, 0.1667, 0.235], ["N", 0.3333, 0.5, 0.235], ["N", 0.5, 0.8333, 0.235], ["N", 0.5, 0.3333, 0.235], ["N", 0.6667, 0.6667, 0.235], ["N", 0.8333, 1.0, 0.235], ["N", 0.6667, 0.1667, 0.235], ["N", 0.8333, 0.5, 0.235], ["N", 0.0, 0.8333, 0.235], ["N", 1.0, 0.3333, 0.235], ["H", 0.3333, 1.0, 0.2567], ["H", 0.1667, 0.1667, 0.2567], ["H", 0.3333, 0.5, 0.2567], ["H", 0.5, 0.8333, 0.2567], ["H", 0.6667, 0.6667, 0.2567], ["H", 0.6667, 0.1667, 0.2567], ["H", 0.8333, 0.5, 0.2567], ["H", 0.0, 0.8333, 0.2567], ["H", 1.0, 0.3333, 0.2567], ["O", 0.0057, 0.4886, 0.6365], ["O", 0.6584, 0.3409, 0.6352], ["N", 0.1582, 0.0973, 0.7918], ["Nb", 0.9047, 0.6608, 0.7772], ["N", 0.1361, 0.0847, 0.7334], ["Sc", 0.7117, 0.3379, 0.7588], ["O", 0.858, 0.6717, 0.9617], ["N", 0.827, 0.8088, 0.9043], ["Nb", 0.3677, 0.025, 0.9302], ["O", 0.6219, 0.4816, 0.687], ["O", 0.3364, 0.3475, 0.913], ["O", 0.73, 0.1924, 0.7855], ["Nb", 0.7814, 0.654, 0.8798], ["O", 0.843, 0.1717, 0.9611], ["Nb", 0.9894, 0.8196, 0.6616], ["O", 0.2092, 0.2254, 0.8495], ["Nb", 0.9816, 0.5399, 0.7066], ["O", 0.8645, 0.3699, 0.9094], ["Sc", 0.324, 0.6959, 0.8844], ["O", 0.8202, 0.0202, 0.7895], ["Sc", 0.3307, 0.5, 0.66], ["N", 0.395, 0.8931, 0.9088], ["O", 0.0129, 0.0023, 0.9615], ["O", 0.6465, 0.955, 0.6894], ["O", 0.846, 0.6765, 0.6378], ["N", 0.8746, 0.5476, 0.8619], ["O", 0.5885, 0.9132, 0.7452], ["Sc", 0.5158, 0.0077, 0.7156], ["O", 0.0054, 0.1764, 0.6842], ["O", 0.4594, 0.6755, 0.9127], ["O", 0.6441, 0.6465, 0.856], ["O", 0.3603, 0.8824, 0.6872], ["O", 0.3391, 0.66, 0.6383], ["Sc", 0.6581, 0.799, 0.7757], ["Nb", 0.1599, 0.9366, 0.7218], ["Nb", 0.5526, 0.7419, 0.8394], ["O", 0.9596, 0.2284, 0.7457], ["O", 0.2997, 0.3515, 0.6927], ["O", 0.3571, 0.1776, 0.9585], ["Nb", 0.861, 0.3751, 0.8695], ["O", 0.8342, 0.7829, 0.7866], ["Sc", 0.9773, 0.3391, 0.6604], ["O", 0.484, 0.4899, 0.9586], ["O", 0.6949, 0.5082, 0.9094], ["O", 0.3412, 0.0188, 0.738], ["Sc", 0.1162, 0.2932, 0.7166], ["Sc", 0.4803, 0.476, 0.7169], ["N", 0.0246, 0.1735, 0.9051], ["Nb", 0.517, 0.4578, 0.7812], ["Sc", 0.9795, 0.3053, 0.9363], ["Sc", 0.9803, 0.9764, 0.7677], ["O", 0.6745, 0.8343, 0.9623], ["N", 0.0306, 0.7339, 0.6952], ["Nb", 0.2655, 0.1399, 0.8234], ["Nb", 0.7786, 0.0995, 0.7544], ["N", 0.9984, 0.9882, 0.6411], ["N", 0.1738, 0.3465, 0.9582], ["Nb", 0.0745, 0.765, 0.8434], ["Sc", 0.5162, 0.3604, 0.932], ["O", 0.9007, 0.5159, 0.7464], ["Nb", 0.3475, 0.9984, 0.6574], ["Sc", 0.8551, 0.992, 0.8867], ["O", 0.4528, 0.9684, 0.9623], ["Sc", 0.842, 0.8322, 0.9462], ["Sc", 0.6588, 0.657, 0.6565], ["Sc", 0.4944, 0.8272, 0.6592], ["N", 0.6846, 0.0012, 0.907], ["O", 0.5399, 0.3448, 0.7449], ["O", 0.5636, 0.8571, 0.8068], ["O", 0.0323, 0.821, 0.7522], ["O", 0.8192, 0.8169, 0.6835], ["O", 0.9499, 0.8151, 0.8575], ["N", 0.469, 0.9784, 0.6348], ["O", 0.504, 0.155, 0.685], ["O", 0.543, 0.6188, 0.8027], ["Nb", 0.567, 0.0288, 0.8856], ["O", 0.6644, 0.3626, 0.9602], ["O", 0.229, 0.9554, 0.8357], ["O", 0.505, 0.6494, 0.687], ["O", 0.9856, 0.4804, 0.9601], ["O", 0.5983, 0.646, 0.7437], ["O", 0.7438, 0.932, 0.8491], ["O", 0.4854, 0.5016, 0.6369], ["O", 0.6865, 0.1817, 0.7319], ["O", 0.5102, 0.1707, 0.9085], ["O", 0.163, 0.7101, 0.8688], ["O", 0.1983, 0.9993, 0.9189], ["Sc", 0.1636, 0.1658, 0.6608], ["O", 0.8218, 0.9415, 0.7405], ["Sc", 0.1597, 0.1555, 0.9342], ["Sc", 0.1599, 0.327, 0.8788], ["N", 0.0173, 0.674, 0.8061], ["O", 0.3247, 0.1517, 0.6382], ["O", 0.1963, 0.4923, 0.9064], ["O", 0.3779, 0.6098, 0.8516], ["N", 0.8305, 0.3887, 0.6864], ["Sc", 0.7119, 0.0521, 0.8204], ["Nb", 0.6491, 0.3368, 0.6736], ["Nb", 0.3254, 0.4993, 0.9362], ["O", 0.0148, 0.3671, 0.8579], ["O", 0.1674, 0.3342, 0.6386], ["O", 0.8394, 0.1644, 0.6378], ["O", 0.3524, 0.3955, 0.7545], ["N", 0.6614, 0.8299, 0.6384], ["N", 0.4317, 0.2895, 0.8011], ["Sc", 0.5214, 0.8389, 0.9386], ["O", 0.1623, 0.8491, 0.6381], ["N", 0.105, 0.4729, 0.6996], ["Sc", 0.8353, 0.497, 0.9401], ["O", 0.7147, 0.4956, 0.7849], ["Sc", 0.6687, 0.813, 0.7136], ["Sc", 0.825, 0.9995, 0.6604], ["Sc", 0.3191, 0.1889, 0.7583], ["O", 0.3557, 0.6605, 0.9617], ["O", 0.6996, 0.1858, 0.8565], ["O", 0.1723, 0.0003, 0.6821], ["O", 0.4923, 0.8703, 0.8595]]}, "structure_after_r2scan": {"lattice_angstrom": [[9.567, 5.524, 0.0], [-9.567, 5.524, 0.0], [0.0, 0.0, 46.935]], "sites_fractional": [["Ga", 0.0023, 0.5009, 0.5982], ["Ga", 0.1671, 0.8347, 0.5974], ["Ga", 0.9986, 0.9987, 0.6001], ["Ga", 0.1651, 0.3342, 0.5979], ["Ga", 0.3334, 0.6677, 0.5985], ["Ga", 0.3336, 0.1668, 0.598], ["Ga", 0.4971, 0.4992, 0.5972], ["Ga", 0.6663, 0.8344, 0.5987], ["Ga", 0.4999, 0.9988, 0.5955], ["Ga", 0.6671, 0.3346, 0.596], ["Ga", 0.8358, 0.667, 0.5967], ["Ga", 0.8339, 0.167, 0.5982], ["N", 0.1684, 0.6695, 0.5845], ["N", 0.3319, 0.0012, 0.5834], ["N", 0.166, 0.1666, 0.5852], ["N", 0.3311, 0.5001, 0.5841], ["N", 0.4995, 0.8313, 0.5833], ["N", 0.4985, 0.3331, 0.584], ["N", 0.6674, 0.6655, 0.5845], ["N", 0.8345, 0.0005, 0.5844], ["N", 0.6678, 0.1678, 0.584], ["N", 0.8351, 0.501, 0.584], ["N", 0.0006, 0.8345, 0.5842], ["N", 0.9998, 0.3327, 0.5838], ["Ga", 0.1673, 0.6672, 0.5428], ["Ga", 0.3327, 0.0002, 0.5422], ["Ga", 0.166, 0.1664, 0.5432], ["Ga", 0.3326, 0.5001, 0.5426], ["Ga", 0.4999, 0.8323, 0.5423], ["Ga", 0.4992, 0.3331, 0.5424], ["Ga", 0.6668, 0.6669, 0.5428], ["Ga", 0.8338, 0.0001, 0.5431], ["Ga", 0.6675, 0.1667, 0.5423], ["Ga", 0.8342, 0.5006, 0.5424], ["Ga", 0.0003, 0.8343, 0.5427], ["Ga", 0.0, 0.333, 0.5427], ["N", 0.0, 0.5, 0.5288], ["N", 0.1667, 0.8333, 0.5288], ["N", 0.0, 0.0, 0.5288], ["N", 0.1667, 0.3333, 0.5288], ["N", 0.3333, 0.6667, 0.5288], ["N", 0.3333, 0.1667, 0.5288], ["N", 0.5, 0.5, 0.5288], ["N", 0.6667, 0.8333, 0.5288], ["N", 0.5, 0.0, 0.5288], ["N", 0.6667, 0.3333, 0.5288], ["N", 0.8333, 0.6667, 0.5288], ["N", 0.8333, 0.1667, 0.5288], ["Ga", 0.0, 0.5, 0.4871], ["Ga", 0.1667, 0.8333, 0.4871], ["Ga", 0.0, 0.0, 0.4871], ["Ga", 0.1667, 0.3333, 0.4871], ["Ga", 0.3333, 0.6667, 0.4871], ["Ga", 0.3333, 0.1667, 0.4871], ["Ga", 0.5, 0.5, 0.4871], ["Ga", 0.6667, 0.8333, 0.4871], ["Ga", 0.5, 0.0, 0.4871], ["Ga", 0.6667, 0.3333, 0.4871], ["Ga", 0.8333, 0.6667, 0.4871], ["Ga", 0.8333, 0.1667, 0.4871], ["N", 0.1667, 0.6667, 0.4735], ["N", 0.3333, 1.0, 0.4735], ["N", 0.1667, 0.1667, 0.4735], ["N", 0.3333, 0.5, 0.4735], ["N", 0.5, 0.8333, 0.4735], ["N", 0.5, 0.3333, 0.4735], ["N", 0.6667, 0.6667, 0.4735], ["N", 0.8333, 1.0, 0.4735], ["N", 0.6667, 0.1667, 0.4735], ["N", 0.8333, 0.5, 0.4735], ["N", 0.0, 0.8333, 0.4735], ["N", 1.0, 0.3333, 0.4735], ["Ga", 0.1667, 0.6667, 0.4318], ["Ga", 0.3333, 1.0, 0.4318], ["Ga", 0.1667, 0.1667, 0.4318], ["Ga", 0.3333, 0.5, 0.4318], ["Ga", 0.5, 0.8333, 0.4318], ["Ga", 0.5, 0.3333, 0.4318], ["Ga", 0.6667, 0.6667, 0.4318], ["Ga", 0.8333, 1.0, 0.4318], ["Ga", 0.6667, 0.1667, 0.4318], ["Ga", 0.8333, 0.5, 0.4318], ["Ga", 0.0, 0.8333, 0.4318], ["Ga", 1.0, 0.3333, 0.4318], ["N", 0.0, 0.5, 0.4182], ["N", 0.1667, 0.8333, 0.4182], ["N", 0.0, 0.0, 0.4182], ["N", 0.1667, 0.3333, 0.4182], ["N", 0.3333, 0.6667, 0.4182], ["N", 0.3333, 0.1667, 0.4182], ["N", 0.5, 0.5, 0.4182], ["N", 0.6667, 0.8333, 0.4182], ["N", 0.5, 0.0, 0.4182], ["N", 0.6667, 0.3333, 0.4182], ["N", 0.8333, 0.6667, 0.4182], ["N", 0.8333, 0.1667, 0.4182], ["Ga", 0.0, 0.5, 0.3765], ["Ga", 0.1667, 0.8333, 0.3765], ["Ga", 0.0, 0.0, 0.3765], ["Ga", 0.1667, 0.3333, 0.3765], ["Ga", 0.3333, 0.6667, 0.3765], ["Ga", 0.3333, 0.1667, 0.3765], ["Ga", 0.5, 0.5, 0.3765], ["Ga", 0.6667, 0.8333, 0.3765], ["Ga", 0.5, 0.0, 0.3765], ["Ga", 0.6667, 0.3333, 0.3765], ["Ga", 0.8333, 0.6667, 0.3765], ["Ga", 0.8333, 0.1667, 0.3765], ["N", 0.1667, 0.6667, 0.3628], ["N", 0.3333, 1.0, 0.3628], ["N", 0.1667, 0.1667, 0.3628], ["N", 0.3333, 0.5, 0.3628], ["N", 0.5, 0.8333, 0.3628], ["N", 0.5, 0.3333, 0.3628], ["N", 0.6667, 0.6667, 0.3628], ["N", 0.8333, 1.0, 0.3628], ["N", 0.6667, 0.1667, 0.3628], ["N", 0.8333, 0.5, 0.3628], ["N", 0.0, 0.8333, 0.3628], ["N", 1.0, 0.3333, 0.3628], ["H", 0.3333, 1.0, 0.3411], ["H", 0.1667, 0.1667, 0.3411], ["H", 0.3333, 0.5, 0.3411], ["H", 0.5, 0.8333, 0.3411], ["H", 0.6667, 0.6667, 0.3411], ["H", 0.6667, 0.1667, 0.3411], ["H", 0.8333, 0.5, 0.3411], ["H", 0.0, 0.8333, 0.3411], ["H", 1.0, 0.3333, 0.3411], ["Ga", 0.9978, 0.4939, 0.9987], ["Ga", 0.1657, 0.8331, 0.0073], ["Ga", 0.0028, 0.0055, 0.0005], ["Ga", 0.1657, 0.3349, 0.9982], ["Ga", 0.3357, 0.6649, 0.0002], ["Ga", 0.3366, 0.1713, 0.9985], ["Ga", 0.4986, 0.4997, 0.9984], ["Ga", 0.6673, 0.8339, 0.0013], ["Ga", 0.4969, 0.9985, 0.0004], ["Ga", 0.6654, 0.3334, 0.9992], ["Ga", 0.8341, 0.6622, 0.0009], ["Ga", 0.8332, 0.1657, 0.999], ["N", 0.1663, 0.6648, 0.0128], ["N", 0.3317, 0.0028, 0.014], ["N", 0.1707, 0.1699, 0.0131], ["N", 0.3338, 0.499, 0.0138], ["N", 0.4997, 0.8336, 0.0141], ["N", 0.5004, 0.3349, 0.0133], ["N", 0.6667, 0.6642, 0.0133], ["N", 0.8345, 0.0002, 0.0143], ["N", 0.6639, 0.1659, 0.0128], ["N", 0.834, 0.4972, 0.0139], ["N", 0.9989, 0.834, 0.0143], ["N", 0.0005, 0.3325, 0.014], ["Ga", 0.1664, 0.6639, 0.0556], ["Ga", 0.335, 0.0028, 0.056], ["Ga", 0.1678, 0.1682, 0.0547], ["Ga", 0.3334, 0.4988, 0.0549], ["Ga", 0.5001, 0.8334, 0.0554], ["Ga", 0.5003, 0.3341, 0.0547], ["Ga", 0.6657, 0.6655, 0.055], ["Ga", 0.8335, 0.0007, 0.0553], ["Ga", 0.6672, 0.1673, 0.0546], ["Ga", 0.8333, 0.499, 0.0551], ["Ga", 0.998, 0.8337, 0.0562], ["Ga", 0.0004, 0.3329, 0.0549], ["N", 0.0, 0.5, 0.069], ["N", 0.1667, 0.8333, 0.069], ["N", 0.0, 0.0, 0.069], ["N", 0.1667, 0.3333, 0.069], ["N", 0.3333, 0.6667, 0.069], ["N", 0.3333, 0.1667, 0.069], ["N", 0.5, 0.5, 0.069], ["N", 0.6667, 0.8333, 0.069], ["N", 0.5, 0.0, 0.069], ["N", 0.6667, 0.3333, 0.069], ["N", 0.8333, 0.6667, 0.069], ["N", 0.8333, 0.1667, 0.069], ["Ga", 0.0, 0.5, 0.1107], ["Ga", 0.1667, 0.8333, 0.1107], ["Ga", 0.0, 0.0, 0.1107], ["Ga", 0.1667, 0.3333, 0.1107], ["Ga", 0.3333, 0.6667, 0.1107], ["Ga", 0.3333, 0.1667, 0.1107], ["Ga", 0.5, 0.5, 0.1107], ["Ga", 0.6667, 0.8333, 0.1107], ["Ga", 0.5, 0.0, 0.1107], ["Ga", 0.6667, 0.3333, 0.1107], ["Ga", 0.8333, 0.6667, 0.1107], ["Ga", 0.8333, 0.1667, 0.1107], ["N", 0.1667, 0.6667, 0.1243], ["N", 0.3333, 1.0, 0.1243], ["N", 0.1667, 0.1667, 0.1243], ["N", 0.3333, 0.5, 0.1243], ["N", 0.5, 0.8333, 0.1243], ["N", 0.5, 0.3333, 0.1243], ["N", 0.6667, 0.6667, 0.1243], ["N", 0.8333, 1.0, 0.1243], ["N", 0.6667, 0.1667, 0.1243], ["N", 0.8333, 0.5, 0.1243], ["N", 0.0, 0.8333, 0.1243], ["N", 1.0, 0.3333, 0.1243], ["Ga", 0.1667, 0.6667, 0.166], ["Ga", 0.3333, 1.0, 0.166], ["Ga", 0.1667, 0.1667, 0.166], ["Ga", 0.3333, 0.5, 0.166], ["Ga", 0.5, 0.8333, 0.166], ["Ga", 0.5, 0.3333, 0.166], ["Ga", 0.6667, 0.6667, 0.166], ["Ga", 0.8333, 1.0, 0.166], ["Ga", 0.6667, 0.1667, 0.166], ["Ga", 0.8333, 0.5, 0.166], ["Ga", 0.0, 0.8333, 0.166], ["Ga", 1.0, 0.3333, 0.166], ["N", 0.0, 0.5, 0.1796], ["N", 0.1667, 0.8333, 0.1796], ["N", 0.0, 0.0, 0.1796], ["N", 0.1667, 0.3333, 0.1796], ["N", 0.3333, 0.6667, 0.1796], ["N", 0.3333, 0.1667, 0.1796], ["N", 0.5, 0.5, 0.1796], ["N", 0.6667, 0.8333, 0.1796], ["N", 0.5, 0.0, 0.1796], ["N", 0.6667, 0.3333, 0.1796], ["N", 0.8333, 0.6667, 0.1796], ["N", 0.8333, 0.1667, 0.1796], ["Ga", 0.0, 0.5, 0.2213], ["Ga", 0.1667, 0.8333, 0.2213], ["Ga", 0.0, 0.0, 0.2213], ["Ga", 0.1667, 0.3333, 0.2213], ["Ga", 0.3333, 0.6667, 0.2213], ["Ga", 0.3333, 0.1667, 0.2213], ["Ga", 0.5, 0.5, 0.2213], ["Ga", 0.6667, 0.8333, 0.2213], ["Ga", 0.5, 0.0, 0.2213], ["Ga", 0.6667, 0.3333, 0.2213], ["Ga", 0.8333, 0.6667, 0.2213], ["Ga", 0.8333, 0.1667, 0.2213], ["N", 0.1667, 0.6667, 0.235], ["N", 0.3333, 1.0, 0.235], ["N", 0.1667, 0.1667, 0.235], ["N", 0.3333, 0.5, 0.235], ["N", 0.5, 0.8333, 0.235], ["N", 0.5, 0.3333, 0.235], ["N", 0.6667, 0.6667, 0.235], ["N", 0.8333, 1.0, 0.235], ["N", 0.6667, 0.1667, 0.235], ["N", 0.8333, 0.5, 0.235], ["N", 0.0, 0.8333, 0.235], ["N", 1.0, 0.3333, 0.235], ["H", 0.3333, 1.0, 0.2567], ["H", 0.1667, 0.1667, 0.2567], ["H", 0.3333, 0.5, 0.2567], ["H", 0.5, 0.8333, 0.2567], ["H", 0.6667, 0.6667, 0.2567], ["H", 0.6667, 0.1667, 0.2567], ["H", 0.8333, 0.5, 0.2567], ["H", 0.0, 0.8333, 0.2567], ["H", 1.0, 0.3333, 0.2567], ["O", 0.0105, 0.4914, 0.636], ["O", 0.6606, 0.3462, 0.6352], ["N", 0.1591, 0.0959, 0.7911], ["Nb", 0.9056, 0.6645, 0.7771], ["N", 0.1356, 0.0863, 0.7328], ["Sc", 0.7118, 0.3394, 0.7597], ["O", 0.8565, 0.6702, 0.9617], ["N", 0.8238, 0.805, 0.9043], ["Nb", 0.3643, 0.0197, 0.9304], ["O", 0.6224, 0.484, 0.6871], ["O", 0.3324, 0.3437, 0.9131], ["O", 0.7271, 0.1925, 0.7857], ["Nb", 0.7746, 0.6494, 0.8795], ["O", 0.8394, 0.1687, 0.9612], ["Nb", 0.9916, 0.8226, 0.6619], ["O", 0.1985, 0.2249, 0.8482], ["Nb", 0.9828, 0.5421, 0.7072], ["O", 0.8589, 0.3653, 0.9097], ["Sc", 0.3169, 0.6916, 0.8843], ["O", 0.8186, 0.0205, 0.7893], ["Sc", 0.3347, 0.5034, 0.6597], ["N", 0.3877, 0.886, 0.909], ["O", 0.0099, 0.0002, 0.9615], ["O", 0.6484, 0.9587, 0.6894], ["O", 0.8489, 0.6811, 0.6376], ["N", 0.865, 0.5419, 0.8624], ["O", 0.5904, 0.9182, 0.7451], ["Sc", 0.5176, 0.0126, 0.7158], ["O", 0.0072, 0.181, 0.6841], ["O", 0.453, 0.6697, 0.9125], ["O", 0.6369, 0.6435, 0.8558], ["O", 0.3629, 0.8861, 0.6872], ["O", 0.3422, 0.663, 0.638], ["Sc", 0.6563, 0.8011, 0.7755], ["Nb", 0.161, 0.9391, 0.7218], ["Nb", 0.5461, 0.739, 0.8393], ["O", 0.9604, 0.2297, 0.7459], ["O", 0.3009, 0.3558, 0.6926], ["O", 0.3548, 0.1747, 0.9587], ["Nb", 0.852, 0.3691, 0.8699], ["O", 0.8334, 0.7855, 0.7858], ["Sc", 0.9786, 0.3436, 0.6605], ["O", 0.4806, 0.4864, 0.9587], ["O", 0.6877, 0.504, 0.9097], ["O", 0.3439, 0.0244, 0.7378], ["Sc", 0.1171, 0.2971, 0.7168], ["Sc", 0.4815, 0.4789, 0.7172], ["N", 0.0192, 0.1685, 0.905], ["Nb", 0.5172, 0.4585, 0.7816], ["Sc", 0.9748, 0.3024, 0.9363], ["Sc", 0.9801, 0.9782, 0.7674], ["O", 0.6709, 0.8304, 0.9622], ["N", 0.0337, 0.7378, 0.695], ["Nb", 0.2626, 0.1424, 0.8233], ["Nb", 0.7791, 0.1013, 0.7545], ["N", 0.0013, 0.9939, 0.6411], ["N", 0.1699, 0.3424, 0.958], ["Nb", 0.0739, 0.7695, 0.8435], ["Sc", 0.5125, 0.3559, 0.9325], ["O", 0.8999, 0.5172, 0.7465], ["Nb", 0.3485, 0.0007, 0.6574], ["Sc", 0.8488, 0.9864, 0.8866], ["O", 0.4506, 0.9638, 0.9625], ["Sc", 0.839, 0.8292, 0.9461], ["Sc", 0.6617, 0.6607, 0.6565], ["Sc", 0.4961, 0.8302, 0.6594], ["N", 0.6779, 0.9943, 0.9071], ["O", 0.5421, 0.349, 0.7451], ["O", 0.5616, 0.8585, 0.8068], ["O", 0.0332, 0.8215, 0.7518], ["O", 0.8216, 0.8202, 0.6834], ["O", 0.9412, 0.8093, 0.8571], ["N", 0.4698, 0.981, 0.6349], ["O", 0.5074, 0.1582, 0.6847], ["O", 0.5409, 0.6205, 0.8022], ["Nb", 0.5611, 0.0234, 0.8859], ["O", 0.6628, 0.3605, 0.9603], ["O", 0.2261, 0.96, 0.8369], ["O", 0.5075, 0.6543, 0.6864], ["O", 0.9824, 0.4791, 0.9599], ["O", 0.5977, 0.6503, 0.7432], ["O", 0.7396, 0.9324, 0.8489], ["O", 0.4897, 0.5062, 0.6365], ["O", 0.6892, 0.1866, 0.732], ["O", 0.5079, 0.1661, 0.909], ["O", 0.1576, 0.7058, 0.868], ["O", 0.195, 0.9949, 0.9194], ["Sc", 0.1666, 0.17, 0.6612], ["O", 0.8224, 0.9451, 0.7401], ["Sc", 0.1557, 0.1513, 0.934], ["Sc", 0.1497, 0.3232, 0.8783], ["N", 0.0191, 0.6795, 0.8061], ["O", 0.3271, 0.1546, 0.6382], ["O", 0.1899, 0.4871, 0.9065], ["O", 0.3726, 0.6059, 0.8513], ["N", 0.834, 0.3946, 0.6859], ["Sc", 0.7086, 0.0518, 0.8203], ["Nb", 0.6511, 0.3405, 0.6736], ["Nb", 0.3214, 0.4946, 0.9358], ["O", 0.0042, 0.3606, 0.8576], ["O", 0.1715, 0.3373, 0.6384], ["O", 0.8427, 0.1683, 0.6376], ["O", 0.3527, 0.3953, 0.7543], ["N", 0.6642, 0.834, 0.6384], ["N", 0.4322, 0.2908, 0.8014], ["Sc", 0.517, 0.8344, 0.9385], ["O", 0.1632, 0.8521, 0.6377], ["N", 0.1057, 0.4758, 0.7], ["Sc", 0.832, 0.496, 0.9397], ["O", 0.715, 0.4989, 0.785], ["Sc", 0.6713, 0.8164, 0.7132], ["Sc", 0.8285, 0.0051, 0.6607], ["Sc", 0.3195, 0.1905, 0.7584], ["O", 0.3516, 0.6559, 0.9615], ["O", 0.6913, 0.1804, 0.8568], ["O", 0.1724, 0.002, 0.6818], ["O", 0.4848, 0.8651, 0.8595]]}, "definitions": "The barrier for holes is the channel's valence edge less the insulator's, and that for electrons is the insulator's conduction edge less the channel's. By our own rule, the glass's valence edge passes over one filled level for every 20 anions, which in oxides usually puts it 0.2 to 0.7 eV under the highest, and with nitrogen can put it further. Its conduction edge passes over up to as many empty levels that are spread over fewer than ten atoms.", "run_times": ["r²SCAN and HSE06 on the channel's crystal (4 atoms): 11 s on 16 vCPUs (Intel Xeon).", "melt, quench and vibrations of the glass with PET-MAD, 6 runs (109 atoms): 1,746 to 2,359 s each on 4 vCPUs (AMD EPYC).", "r²SCAN relaxation of the glass in the DFT code, 6 runs (109 atoms): 210 to 830 s each on 16 vCPUs (Intel Xeon).", "levels of the glass in the DFT code, once with HSE06 and twice with dielectric-dependent PBE0, 6 runs (109 atoms): 312 to 743 s each on 16 vCPUs (Intel Xeon).", "melt and quench of the insulator on the channel with PET-MAD, 10 runs (285 atoms): 1,357 to 1,945 s each on 16 vCPUs (AMD EPYC).", "r²SCAN relaxation of the stack in the DFT code, 10 runs (375 atoms): 608 to 1,075 s each on 16 vCPUs (Intel Xeon)."]}